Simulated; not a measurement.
{"formula": "Na2Nb2(P2O7)3", "space_group": "P6_3/m", "property": "orbital make-up of the electronic states", "method": {"name": "r²SCAN, with Löwdin's projections of the states", "program": "our DFT code", "known_error": "In our tests on 61 crystals, our DFT code and VASP agreed within 0.05 eV on a centre and 1 point on a share nine times in ten, but another choice of orbitals often changes a share by 10 to 60% of itself, and typically moves a centre by 0.1 eV, or by 0.3 for an early metal's d and 0.7 for a metal's p."}, "notes": ["Our DFT code projects the states on free atoms' orbitals, made orthogonal by Löwdin's method, and our own script averages over energy, so counts and shares are approximate.", "A shell's centre is the mean energy of the middle 80% of its filled states, over all its element's atoms, and its marks are the means around their 10% and 90% points. Its count includes its share of the bonds, so a formally empty shell has one too.", "What a shell has below the lowest energy that is counted, as in the 2s bands of N, O and F, is left out, so its count can be short.", "Energies are from the valence-band top, and states are counted down to −12 eV. A shell may have gaps between its marks, so its centre is a mean and needn't be a level. Weight in a distant band can pull a mark far out, and the centre too.", "The shares of the highest filled and the lowest empty state are means over any states that are degenerate with them. Those within 0.3 eV can differ, since a flatter band nearby can outweigh that state.", "The rest of the states lies in shells that aren't named, such as most elements' outer s, or in no orbital, as between the atoms. Most metals' empty p shells aren't projected on, so their neighbours' counts and shares take in part of that weight.", "The remaining notes are on the crystal's structure and ground state.", "In a wide-gap oxide of Ti, V, Nb, Ta, Mo or W, the gap in r²SCAN is typically 0 to 15% below the measured edge of absorption, by our tests."], "structure": {"cell": {"a": 9.098, "c": 12.652}, "sites": [["Na", "2a", 0, 0, 0.25], ["Na", "2b", 0, 0, 0], ["Nb", "4f", "1/3", "2/3", 0.0264], ["P", "12i", 0.0223, 0.36, 0.6346], ["O", "6h", 0.4432, 0.3786, 0.25], ["O", "12i", 0.0419, 0.2096, 0.6265], ["O", "12i", 0.1433, 0.5104, 0.5647], ["O", "12i", 0.1612, 0.6771, 0.1134]], "relaxed_in": "r²SCAN", "starting_structure": "a calculated one from the Materials Project"}, "values": {"filled_shells": {"Nb 4d": {"electrons_per_atom": 2.5, "centre_eV": -4.83, "lower_mark_eV": -8.3, "upper_mark_eV": -2.0}, "P 3p": {"electrons_per_atom": 1.1, "centre_eV": -5.25, "lower_mark_eV": -8.9, "upper_mark_eV": -1.7}, "O 2p": {"electrons_per_atom": 5.0, "centre_eV": -2.89, "lower_mark_eV": -7.0, "upper_mark_eV": -0.4}}, "shares_within_0.3_eV_of_the_valence_band_top_percent": {"O 2p": 97, "P 3p": 1, "the rest": 2}, "shares_within_0.3_eV_of_the_conduction_band_bottom_percent": {"Nb 4d": 69, "O 2p": 20, "P 3p": 5, "the rest": 7}, "shares_of_the_highest_filled_state_percent": {"O 2p": 97, "P 3p": 1, "the rest": 1}, "shares_of_the_lowest_empty_state_percent": {"Nb 4d": 69, "O 2p": 17, "P 3p": 7, "the rest": 7}}, "ground_state": {"method": "r²SCAN", "program": "our DFT code", "energy_above_hull_meV_per_atom": 0, "magnetic_order": "none"}, "run_times": {"this_property": ["Our DFT code, r²SCAN single point with density of states (62 atoms, 48 k-points, 245-point k-mesh for the density of states): 58 s on 16 vCPUs (AMD EPYC)."]}}